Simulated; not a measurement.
{"formula": "Sr2CuAu3Zn4", "space_group": "P-4m2", "property": "Bader charges", "method": {"name": "r²SCAN, with Bader's analysis of the density", "program": "our DFT code", "known_error": "In our tests on over 100 crystals, our DFT code's and VASP's mean charges of an element differed by 0.01 e in the median, and by about 0.3 e at most, in perchlorates, where our DFT code's match a calculation with all the electrons."}, "notes": ["Sites are numbered by element in the order of the structure's list, and are given only where an element's atoms differ by 0.05 e or more.", "A Bader charge is not an oxidation state: in a salt it's usually smaller, and in an alloy it also counts how the atoms share the space.", "Our own script averages the atoms' charges, and gives any maximum of the density on a bond between two like atoms of a non-metal or metalloid to those atoms.", "Electrons between the atoms, as in an electride, count as an atom's unless the density has a maximum there.", "The values leave out spin–orbit coupling."], "structure": {"cell": {"a": 4.512, "c": 10.148}, "sites": [["Sr", "2g", 0, 0.5, 0.243], ["Cu", "1a", 0, 0, 0], ["Au", "1b", 0.5, 0.5, 0], ["Au", "2g", 0, 0.5, 0.632], ["Zn", "1c", 0.5, 0.5, 0.5], ["Zn", "1d", 0, 0, 0.5], ["Zn", "2g", 0, 0.5, 0.8853]], "relaxed_in": "r²SCAN", "starting_structure": "a calculated one from the Alexandria database"}, "values": {"mean_charges_e": {"Sr": 1.45, "Cu": -0.33, "Au": -1.11, "Zn": 0.19}, "charges_of_unlike_sites_e": {"Au1": -0.99, "Au2": -1.17, "Zn1": 0.26, "Zn2": 0.26, "Zn3": 0.13}, "mean_basin_volumes_Å3": {"Sr": 19.1, "Cu": 18.6, "Au": 28.2, "Zn": 16.3}}, "ground_state": {"method": "r²SCAN", "program": "our DFT code", "energy_above_hull_meV_per_atom": 35, "magnetic_order": "none"}, "run_times": {"this_property": ["Our DFT code, r²SCAN single point with Bader charges (10 atoms, 432 k-points): 46 s on 4 vCPUs (AMD EPYC)."]}}